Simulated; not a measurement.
{"material": "amorphous Ta₆₇Ga₁₉Ba₁₄ oxide", "nominal_atomic_percent": {"Ba": 4.52, "Ga": 6.13, "O": 67.74, "Ta": 21.61}, "how_its_cells_were_made": "The learned potential PET-MAD-S 1.6 cooled 6 melts of about 101 atoms (starting temperature 3900 to 4500 K) at 85 to 99 K/ps, with its pressure corrected to DFT's, to 45% of their starting temperature, and then to 300 K in a few ps. VASP, in r²SCAN+rVV10 without spin, then relaxed each glass's atoms and volume at 0 K. Springs kept the hot anions from pairing. So fast a quench leaves more disorder than a real glass has, and the composition may really crystallise or unmix.", "cell": "Number 2 of 6. One cell's values scatter about the glass's.", "atoms_in_the_cell": {"Ba": 4, "Ga": 6, "O": 68, "Ta": 22}, "structure": {"method": "A learned potential's quench, last relaxed in r²SCAN+rVV10 by our DFT code.", "cubic_cell_side_angstrom": 11.338, "positions_angstrom": {"Ba": [[3.46, 7.26, 2.22], [9.0, 9.75, 6.39], [8.71, 4.41, 11.01], [0.37, 7.09, 9.21]], "Ga": [[3.17, 4.67, 9.32], [2.77, 1.72, 7.46], [9.62, 5.82, 6.23], [6.33, 10.31, 8.61], [2.96, 10.02, 0.15], [10.99, 1.08, 0.23]], "O": [[6.96, 5.62, 1.23], [2.58, 2.64, 4.06], [4.84, 9.21, 8.53], [3.18, 2.48, 9.15], [1.54, 8.75, 11.25], [2.57, 2.36, 1.5], [9.79, 6.55, 4.49], [10.44, 9.86, 3.14], [6.24, 8.93, 5.6], [3.84, 5.12, 3.34], [9.47, 4.94, 2.42], [4.94, 2.73, 3.56], [6.97, 1.53, 5.02], [0.14, 1.18, 3.54], [10.75, 2.63, 1.27], [4.98, 4.3, 8.85], [1.57, 9.31, 2.64], [6.47, 11.07, 10.27], [6.56, 2.8, 7.48], [4.77, 2.09, 11.06], [9.8, 9.3, 0.66], [6.16, 6.74, 7.36], [8.95, 2.27, 3.46], [11.21, 9.61, 8.09], [7.66, 5.2, 8.73], [7.15, 2.37, 10.08], [0.5, 11.07, 1.02], [9.09, 7.22, 7.3], [2.15, 8.2, 7.35], [6.46, 6.64, 4.05], [1.33, 6.71, 3.91], [2.73, 11.25, 10.16], [0.33, 6.4, 6.47], [4.13, 2.35, 6.34], [1.36, 9.0, 5.15], [7.76, 10.2, 3.86], [1.63, 4.76, 8.32], [7.02, 11.26, 7.18], [0.15, 10.95, 5.69], [3.42, 0.16, 1.2], [7.07, 4.1, 3.47], [2.57, 0.07, 3.84], [4.23, 8.7, 0.03], [1.22, 2.46, 6.81], [7.72, 9.08, 8.64], [0.73, 4.46, 2.34], [4.83, 11.17, 5.46], [1.0, 2.13, 10.75], [6.33, 7.15, 10.09], [4.96, 9.08, 3.12], [9.24, 6.96, 10.14], [7.69, 10.74, 1.29], [11.3, 4.93, 10.91], [11.18, 7.25, 1.81], [3.79, 7.35, 5.25], [7.21, 2.07, 1.38], [3.38, 6.55, 9.47], [5.04, 0.89, 8.33], [5.18, 4.93, 5.85], [9.37, 0.87, 10.8], [2.42, 11.29, 7.45], [7.96, 4.95, 5.98], [8.24, 7.74, 2.41], [2.37, 5.05, 5.72], [10.32, 4.42, 7.28], [11.13, 4.11, 4.64], [5.49, 0.53, 2.94], [2.68, 4.3, 11.09]], "Ta": [[0.81, 10.67, 3.92], [1.27, 9.93, 7.0], [3.77, 4.03, 4.72], [5.43, 2.47, 9.29], [7.73, 5.82, 2.8], [11.05, 5.99, 3.19], [5.77, 1.16, 6.44], [0.27, 9.13, 1.24], [7.98, 7.21, 8.89], [10.68, 2.83, 3.26], [7.58, 0.79, 11.29], [5.84, 10.28, 4.06], [6.64, 4.7, 7.21], [6.9, 2.29, 3.25], [0.75, 4.24, 6.73], [1.89, 7.16, 5.71], [2.94, 1.54, 11.02], [8.72, 9.5, 2.26], [5.61, 7.19, 5.59], [3.54, 1.41, 2.9], [4.68, 7.85, 9.76], [1.02, 3.85, 0.52]]}}, "density": {"method": "The volume that VASP's r²SCAN+rVV10 gave after the learned potential's quench.", "known_error": "It was 4% from the measured density (root mean square) in 45 oxide glasses and dense films.", "g_per_cm3": 6.88}, "thermal_conductivity": {"method": "Calculated by the harmonic theory of Allen and Feldman, in r²SCAN+rVV10 without spin, by our plane-wave PAW DFT code. That relaxed the cell's atoms again at its volume, to 0.003 eV/Å, and found its force constants by perturbation theory, at 500 eV and Γ. They were interpolated to 4×4×4 wavevectors, with the long-ranged forces of the Born charges. A mode's diffusivity sums its couplings to the others by the heat flux, and we gave that sum's delta function a Gaussian's standard deviation of 1 meV, which is four spacings of the lower half of the modes. The modes have Bose–Einstein statistics, and the structure is frozen at every temperature. Anharmonicity, the long free paths of sound waves, any electrons' heat and a film's interfaces are left out.", "known_error": "It usually reads low, and it failed its check on films. For about 55 bulk oxide glasses at room temperature, it gave a median 0.8 of the measured value, and 0.65 to 1.1 for eight in ten. About a quarter of those were measured as diffusivities, which we multiplied by our own heat capacities. For 19 oxide and nitride films the median was 0.8 too, but that range was 0.5 to 1.6, and it predicted the changes between one laboratory's films no better than assuming none. In–Zn and In–Ga–Zn oxides read 0.45 to 0.75, and no oxide of Hf or Zr could be checked. Other temperatures are nearly unchecked, and the cold values can be much lower still, as Si₃N₄'s was at 100 K.", "at_300_k_w_per_m_k": 0.563, "along_x_y_and_z_at_300_k_w_per_m_k": [0.553, 0.655, 0.481], "by_temperature_w_per_m_k": {"100 K": 0.317, "150 K": 0.412, "200 K": 0.478, "250 K": 0.527, "300 K": 0.563, "400 K": 0.611, "500 K": 0.639, "600 K": 0.656}}, "dielectric_response": {"method": "Perturbation theory in r²SCAN+rVV10 by our DFT code, on a shifted 2×2×2 mesh, with the ions' part from the harmonic modes at Γ. One soft mode can dominate that part in a cell.", "known_error": "These weren't themselves checked against measurements. In 356 oxide cells both constants were a median 2% above those of a method in VASP, whose static constant erred by about 25% against measured oxides. That one was 1.6 to 1.8 times too high for five of nine films with much La or Zr, and only 0.4 to 0.6 of the four highest measured constants, those of Nb₂O₅, SrTa₂O₆, LaLuO₃ and a bismuth borate.", "electronic_dielectric_constant": 3.81, "static_dielectric_constant": 15.9, "mean_born_charges_e": {"Ba": 2.89, "Ga": 3.3, "O": -2.27, "Ta": 5.58}}, "run_times": ["r²SCAN+rVV10 relaxation, perturbation theory with a field and Allen–Feldman sums in our DFT code (100 atoms): 615 s on 16 vCPUs (AMD EPYC)."]}